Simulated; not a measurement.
{"formula": "NbCoPt6", "space_group": "C2/m", "property": "magnetocrystalline anisotropy and orbital moments", "method": {"name": "r²SCAN with spin–orbit coupling, in the projected form, by second variation, summed by tetrahedra", "program": "dft", "known_error": "On 20 ferromagnetic metals in our tests, given their measured structures and orders, it had the measured easy direction for 16 and the anisotropy constant within a factor of two for 10, but another order can reverse its sign. r²SCAN has no unique form for spins that can tilt. On 60 random magnets with small cells, in the DFT code but with smearing, older PAW data and coarser k-meshes, the spin–orbit part in its multicollinear form, which we trust less, differed from the projected form's by a median of 21%, and had the other sign for 6. In the projected form, second variation came within 10% of self-consistent runs for 56 of the 58 of those that had both."}, "notes": ["The anisotropy field is 2K/M, the magnetic hardness is √(K/μ₀M²), and the bound on the energy product is for a coercivity as large as that field.", "With so heavy an element, second variation can be a third off a self-consistent result.", "The anisotropy is for 0 K, and includes the dipolar energy. We haven't tested the orbital moments against measurements.", "An element's sites are numbered as they come in the structure.", "The remaining notes are on the crystal's structure and ground state.", "r²SCAN puts the magnetic metals Cr, Fe and Co too low in energy beside many of their compounds, so one that has been made can seem unstable, most of all where that element is among its competing phases.", "r²SCAN can give a metal moments that are too large, or that the real one lacks, and can choose the wrong order."], "values": {"anisotropy_constant_MJ_per_m3": 2.7, "anisotropy_energy_meV_per_magnetic_atom": 2.0, "easy_axis": "[1 0 −0.82]", "hard_axis": "[0.78 0 1]", "direction_is_clear_of_the_k_point_error": true, "anisotropy_field_T": 28, "magnetic_hardness_parameter": 7.62, "bound_on_the_energy_product_kJ_per_m3": 12, "spin_magnetisation_T": 0.24, "orbital_moments_μB": {"spins along [1 0 −0.82]": {"Nb": -0.01, "Co": 0.082, "Pt1": 0.008, "Pt2": 0.021, "Pt3": 0.005}, "spins along b": {"Nb": -0.01, "Co": 0.072, "Pt1": 0.007, "Pt2": 0.019, "Pt3": 0.009}}}, "structure": {"cell": {"a": 8.848, "b": 3.898, "c": 7.824, "beta": 116.32}, "sites": [["Nb", "2a", 0, 0, 0], ["Co", "2c", 0, 0, 0.5], ["Pt", "4i", 0.2495, 0, 0.8728], ["Pt", "4i", 0.2517, 0, 0.3779], ["Pt", "4i", 0.499, 0, 0.7503]], "relaxed_in": "r²SCAN", "starting_structure": "a calculated one from the Alexandria database"}, "ground_state": {"method": "r²SCAN", "program": "dft", "energy_above_hull_meV_per_atom": 28, "magnetic_order": "ferromagnetic"}, "notes_on_the_results": {"notes": ["Spin–orbit coupling is added to the collinear state by second variation. In r²SCAN the spin moments within atomic spheres are Co 2.26, Pt1 0.06, Pt2 0.11, Pt3 0.04 μB.", "The easiest direction is [1 0 −0.82]. Spins along b cost 2.04 meV per magnetic atom more, and along [0.78 0 1], the hardest, 3.49. The barrier between the first two is K = 2.70 MJ/m³, to within about 0.14 from the k-points and how they are summed.", "In meV per magnetic atom, the energy along b less that along [1 0 −0.82] is made of +1.88 from spin–orbit coupling in second variation with smearing, +0.16 from removing the smearing and −0.01 from the dipolar fields between the atoms (without a sample's shape). Half the change in each element's spin–orbit energy is Nb −0.06, Co −0.09, Pt +2.03. That splits what two elements cause together equally between them, and would add up to the first part if second order were exact.", "Orbital moments are means over a site's atoms, projected on orthogonalised (Löwdin) atomic orbitals, in second variation, and positive where parallel to the atom's spin.", "The dipolar part is summed over the spin density of the run without spin–orbit coupling. It leaves out each atom's field on itself, taking an atom to be all the points that lie nearest to it.", "In its projected form, r²SCAN sees the spin density only along the direction that is being tested, so a tilt of the spins away from that direction has no exchange field.", "The finest k-mesh has 3,000 points. The directions' energies are summed on it by tetrahedra, which have no smearing but converge more slowly with the k-mesh. The density, the spin and orbital moments and the elements' shares have a Gaussian smearing of 0.1 eV. The PAW data and the cutoff, of 627 eV, are the defaults of the DFT code."]}, "run_times": {"this_property": ["r²SCAN single point (8 atoms, 375 k-points, spin-polarised): 2.4 min on 8 vCPUs (Intel Xeon).", "NumPy and SciPy, dipolar sum over the spin density: 9 s on 8 vCPUs (Intel Xeon).", "r²SCAN single point with force-theorem magnetic anisotropy, continued from the converged state (8 atoms, 375 k-points, 3,000-point k-mesh for the non-self-consistent bands, spin-polarised): 15 min on 8 vCPUs (Intel Xeon).", "Together these used 2.3 vCPU-hours."]}}